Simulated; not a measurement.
{"formula": "ScCoRu2C", "space_group": "P4/mmm", "property": "plasma frequency and Fermi velocity", "method": {"name": "r²SCAN", "program": "The DFT code and BoltzTraP2 26.3.1", "known_error": "In our tests on 28 metals, its plasma frequencies missed the measured ones by 13% in the median and were mostly too high, most of all in the magnets Fe and FeSn, at 1.7 and 2.6 times the measured."}, "notes": ["BoltzTraP2 interpolated the bands from 165 irreducible k-points. The sums over the Fermi surface are at 300 K, without spin–orbit coupling. The plasma frequency is Drude's, unscreened. All electrons are taken to have one mean free path λ, which isn't calculated. Correlations that make electrons heavier are left out.", "These are the figures of the magnetic order that is given, and can change much with that order.", "The remaining notes are on the crystal's structure and ground state.", "r²SCAN puts the magnetic metals Cr, Fe and Co too low in energy beside many of their compounds, so one that has been made can seem unstable, most of all where that element is among its competing phases."], "caution": "The crystal's structure or ground state is in some doubt; see the notes after the results.", "structure": {"cell": {"a": 4.082, "c": 3.792}, "sites": [["Sc", "1a", 0, 0, 0], ["Co", "1c", 0.5, 0.5, 0], ["Ru", "2e", 0, 0.5, 0.5], ["C", "1d", 0.5, 0.5, 0.5]], "relaxed_in": "r²SCAN", "starting_structure": "a calculated one from the Open Quantum Materials Database"}, "values": {"plasma_frequency_eV": 2.98, "rms_fermi_velocity_1e5_m_per_s": 3.21, "resistivity_times_mean_free_path_1e-16_ohm_m2": 19.5, "lowest_plasma_frequency_eV": 2.79, "highest_plasma_frequency_eV": 3.08, "resistivity_times_mean_free_path_along_best_axis_1e-16_ohm_m2": 18.7, "resistivity_times_mean_free_path_along_worst_axis_1e-16_ohm_m2": 21.4}, "ground_state": {"method": "r²SCAN", "program": "dft", "energy_above_hull_meV_per_atom": 12, "magnetic_order": "antiferromagnetic"}, "notes_on_the_results": {"notes": ["The plasma frequency is 3.08 eV in the ab plane and 2.79 along c, with a root mean square of 2.98. On their own k-mesh, these sums have 0.42 states per eV and atom at the Fermi level.", "The resistivity times λ is 18.7 × 10⁻¹⁶ Ω m² in the ab plane and 21.4 along c, with a harmonic mean of 19.5.", "The remaining notes are on the crystal's structure and ground state.", "Only some starts reach its moments, and DFT often gives such a metal moments that the real one lacks, so this one's may not be real."]}, "run_times": {"this_property": ["r²SCAN single point with band energies, 3 runs (10 atoms, 648 k-points, spin-polarised): from 17 s (bands at 165 k-points) to 25 s (bands at 320 k-points) on 16 vCPUs (AMD EPYC), summing to 62 s.", "BoltzTraP2, band interpolation and Boltzmann transport, 2 runs (10 atoms, 12 bands): 5 s (165 irreducible k-points) and 6 s (70 irreducible k-points) on 4 vCPUs (Intel Xeon).", "Together these used 17 vCPU-minutes."]}}